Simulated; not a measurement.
{"material": "amorphous Co₄₇Fe₃₄B₁₉", "nominal_atomic_percent": {"B": 19.0, "Co": 47.0, "Fe": 34.0}, "how_its_cells_were_made": "The learned potential PET-OMat-S 1.0 cooled 4 melts of about 100 atoms (starting temperature 2400 to 2700 K) at 67 to 75 K/ps, with its pressure corrected to DFT's, to 45% of their starting temperature, and then to 300 K in a few ps. VASP, in r²SCAN at one k-point, with collinear spin from a ferromagnetic start, then relaxed each glass's atoms and volume at 0 K. So fast a quench leaves more disorder than a real glass has, and the composition may really crystallise or unmix.", "cell": "Number 1 of 4. One cell's values scatter about the glass's.", "atoms_in_the_cell": {"B": 19, "Co": 47, "Fe": 34}, "structure": {"method": "A learned potential's quench, relaxed in r²SCAN by VASP.", "cubic_cell_side_angstrom": 10.071, "positions_angstrom": {"B": [[6.85, 6.59, 9.91], [4.54, 1.16, 0.12], [0.94, 7.19, 3.76], [0.21, 2.27, 4.34], [8.06, 8.13, 2.46], [0.54, 7.62, 0.14], [2.19, 9.29, 2.25], [5.03, 1.18, 4.22], [4.41, 6.47, 1.85], [8.13, 5.05, 2.07], [1.33, 9.25, 6.29], [3.54, 8.37, 9.03], [6.13, 0.82, 7.22], [8.23, 7.26, 6.6], [3.0, 9.34, 5.33], [3.69, 3.21, 1.64], [7.09, 1.09, 2.35], [9.18, 0.84, 9.9], [5.02, 4.15, 4.5]], "Co": [[1.17, 5.4, 4.46], [2.94, 3.9, 5.49], [2.62, 1.35, 1.69], [5.58, 5.57, 8.51], [7.21, 7.77, 8.4], [9.2, 8.87, 9.53], [3.18, 2.61, 9.73], [3.2, 6.36, 8.36], [9.86, 4.12, 8.17], [4.8, 0.12, 5.9], [3.72, 9.91, 3.51], [3.07, 9.54, 7.31], [6.75, 6.52, 1.96], [6.36, 4.27, 6.08], [4.2, 5.67, 6.15], [8.61, 1.5, 3.65], [9.07, 6.49, 3.29], [5.16, 1.52, 2.07], [1.47, 8.08, 8.41], [1.44, 9.01, 4.25], [7.05, 4.73, 0.31], [2.08, 4.03, 8.29], [5.08, 6.07, 3.86], [8.62, 10.01, 1.76], [1.61, 3.23, 3.3], [8.87, 5.42, 5.81], [9.91, 2.13, 1.43], [9.24, 1.88, 7.45], [4.62, 1.53, 8.19], [0.86, 2.17, 9.4], [3.9, 2.7, 3.64], [5.36, 8.2, 2.63], [7.22, 4.88, 3.95], [7.57, 0.94, 5.81], [0.07, 0.75, 5.59], [2.92, 7.42, 3.09], [4.97, 7.24, 0.04], [2.82, 0.26, 9.43], [8.42, 3.1, 5.54], [6.44, 6.49, 6.3], [9.52, 6.8, 8.15], [9.49, 4.4, 0.63], [6.81, 2.7, 7.73], [9.13, 9.08, 6.95], [3.24, 4.97, 2.76], [4.81, 7.72, 7.43], [6.47, 2.56, 4.0]], "Fe": [[4.29, 3.87, 7.78], [2.33, 1.36, 4.94], [7.82, 5.17, 8.1], [0.7, 3.4, 5.94], [0.29, 8.27, 2.11], [7.16, 7.38, 4.33], [4.13, 9.41, 1.1], [6.53, 9.86, 3.78], [1.13, 5.76, 9.54], [6.67, 1.03, 0.28], [3.71, 5.03, 0.24], [5.49, 3.14, 10.01], [0.04, 7.44, 5.64], [8.81, 6.68, 0.64], [7.73, 0.29, 8.39], [6.77, 8.92, 6.32], [6.91, 8.69, 0.67], [2.43, 1.91, 7.3], [0.74, 0.71, 3.02], [7.65, 2.96, 1.85], [5.52, 4.24, 2.27], [1.66, 3.77, 1.03], [5.39, 9.51, 8.81], [4.93, 2.43, 5.93], [0.91, 9.94, 0.59], [9.44, 4.0, 3.43], [8.3, 2.74, 9.5], [8.96, 9.16, 4.22], [2.56, 7.59, 0.67], [4.75, 8.03, 5.0], [0.68, 0.24, 8.12], [2.54, 7.37, 5.9], [1.06, 5.9, 1.98], [1.2, 5.69, 6.91]]}}, "density": {"method": "The volume that VASP's r²SCAN gave after the learned potential's quench.", "known_error": "Against 31 measured amorphous metals it was 3% high on average, and its root-mean-square error in a change was 9%.", "g_per_cm3": 7.92}}